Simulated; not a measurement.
{"material": "amorphous Nd₀.₈Hf₀.₂O₁.₁₆N₀.₂₉ on Ge", "family": "amorphous insulators on silicon, germanium and other cubic channels", "design": {"channel": "Ge", "host": "Nd", "guest": "Hf", "share": 0.2, "nitrogen": 0.2}, "what": "one cell of amorphous Nd₀.₈Hf₀.₂O₁.₁₆N₀.₂₉", "formula": "Hf8Nd32N12O46", "method": "Quenched from the melt with the learned potential PET-MAD, which also gave the vibrations, and relaxed with its cell in r²SCAN (our DFT code). The gap with vibrations is from one snapshot, so its difference from the gap at rest is noisy. A gap is at Γ. It passes over one filled level for every 20 anions, and up to as many empty ones that are spread over fewer than ten atoms. The optical permittivity is from r²SCAN in VASP.", "check_against_measurements": {"summary": "This method failed its check, against internal photoemission from one group on 12 channels and photoemission from seven groups on silicon. Between channels, a change in the insulator's conduction edge over the channel's valence edge was 0.68 eV off (root mean square), where 0.5 was allowed and predicting no change gives 0.70. A change of insulator was 0.69 eV off for electrons, against 0.64, and 0.87 for holes, against 0.92. Without silica, both were about twice as far off as predicting no change. Against internal photoemission, the conduction edges of insulators other than silica lay 0.5 eV too low on silicon, on average, and 0.5 eV too high on germanium. Barriers for holes were 0.7 eV too high on average, and Al₂O₃'s and HfO₂'s on silicon 0.9 to 2.3 eV too high. Nine of the alloy channels weren't compared, SiGe among them. The channel's gap, which the barrier for electrons subtracts, is unchecked, as are the density, the permittivity and the bonds.", "properties": {}}, "known_limit": "Where our DFT code holds a lanthanide's 4f shell in the core, it uses pslibrary's PAW files with an added f projector. That projector was set by agreement with VASP, so a repeat in VASP isn't wholly independent.", "caveats": ["The learned potential treated Nd as La. DFT has Nd with its 4f shell in the core, so the edges leave out any 4f levels.", "By our own rule, a cell is partly crystallised if its cations' strongest Bragg peak is over half a perfect crystal's. Glassy ones have 0.15 to 0.4 of it, and some lie between.", "The hybrid's gaps of these glasses can miss those of real films by about 2 eV either way. Silica's is 9.9 eV against a measured 8.9 (Afanas'ev and Stesmans, 2000)."], "quench_ps": 13.8, "partly_crystallised": false, "density_g_cm3": 6.745, "optical_permittivity_zz": 4.48, "gap_ev": {"r2scan": 2.868, "hse06": 3.633, "dielectric_dependent_pbe0": 4.155, "dielectric_dependent_pbe0_with_vibrations": 3.936}, "cations": {"Hf": {"anions_around": 5.25, "median_bond_angstrom": 2.083}, "Nd": {"anions_around": 5.812, "median_bond_angstrom": 2.412}}, "largest_force_left_ev_angstrom": 0.034, "structure_from_learned_potential": {"lattice_angstrom": [[12.144, 0.0, 0.0], [0.0, 12.144, 0.0], [0.0, 0.0, 12.144]], "sites_fractional": [["O", 0.4928, 0.5331, 0.0047], ["O", 0.4648, 0.3675, 0.281], ["O", 0.1107, 0.7337, 0.097], ["N", 0.6852, 0.4332, 0.3523], ["Hf", 0.0732, 0.9917, 0.3816], ["Nd", 0.81, 0.2758, 0.0522], ["O", 0.7374, 0.2623, 0.854], ["Hf", 0.1147, 0.3132, 0.4406], ["Nd", 0.6486, 0.3629, 0.5478], ["O", 0.9907, 0.1225, 0.7443], ["O", 0.1358, 0.6444, 0.7152], ["Nd", 0.4714, 0.6752, 0.8297], ["O", 0.1887, 0.0516, 0.266], ["O", 0.1177, 0.5393, 0.9441], ["O", 0.0842, 0.8491, 0.2889], ["Hf", 0.0554, 0.5406, 0.6027], ["Nd", 0.2169, 0.777, 0.609], ["O", 0.8558, 0.4449, 0.1226], ["Nd", 0.8267, 0.1698, 0.4284], ["Nd", 0.309, 0.3507, 0.7049], ["N", 0.281, 0.2778, 0.8879], ["O", 0.8444, 0.6773, 0.0514], ["Nd", 0.9237, 0.8814, 0.6866], ["N", 0.1231, 0.3808, 0.5914], ["Nd", 0.4774, 0.1255, 0.5906], ["Nd", 0.3247, 0.0931, 0.8638], ["Nd", 0.9123, 0.3015, 0.7398], ["O", 0.9195, 0.0242, 0.3487], ["Hf", 0.9502, 0.7505, 0.1496], ["O", 0.8165, 0.9625, 0.817], ["O", 0.3998, 0.4895, 0.7974], ["Nd", 0.9558, 0.7458, 0.4375], ["Nd", 0.748, 0.8013, 0.9238], ["Hf", 0.3243, 0.1313, 0.3163], ["Nd", 0.5948, 0.4095, 0.8417], ["Nd", 0.1303, 0.7227, 0.89], ["Nd", 0.5244, 0.9652, 0.084], ["N", 0.1319, 0.6582, 0.49], ["Nd", 0.792, 0.6185, 0.6747], ["N", 0.4612, 0.1261, 0.2161], ["O", 0.1032, 0.1428, 0.4642], ["Nd", 0.9277, 0.5227, 0.9385], ["Nd", 0.6816, 0.7999, 0.3536], ["Nd", 0.8267, 0.0084, 0.1718], ["Nd", 0.8857, 0.4703, 0.3289], ["O", 0.3586, 0.8732, 0.135], ["O", 0.7288, 0.5228, 0.9115], ["O", 0.846, 0.8231, 0.2576], ["O", 0.6504, 0.7441, 0.7644], ["O", 0.4912, 0.1099, 0.954], ["O", 0.9481, 0.1335, 0.0639], ["N", 0.6264, 0.3385, 0.1021], ["N", 0.4019, 0.0449, 0.4283], ["O", 0.5007, 0.3012, 0.6659], ["O", 0.6242, 0.9499, 0.4657], ["Nd", 0.6671, 0.085, 0.8454], ["Hf", 0.5554, 0.0548, 0.3528], ["O", 0.3122, 0.6873, 0.9403], ["O", 0.637, 0.9536, 0.241], ["Nd", 0.572, 0.8377, 0.6165], ["O", 0.7637, 0.195, 0.24], ["N", 0.0745, 0.9145, 0.5308], ["O", 0.1748, 0.0668, 0.9843], ["O", 0.5785, 0.696, 0.4776], ["Nd", 0.6762, 0.5347, 0.0979], ["Nd", 0.1249, 0.2565, 0.0219], ["O", 0.5866, 0.6665, 0.2309], ["O", 0.707, 0.9913, 0.0128], ["O", 0.6517, 0.4909, 0.6853], ["O", 0.544, 0.0105, 0.7213], ["O", 0.9025, 0.7336, 0.8077], ["O", 0.2758, 0.2763, 0.3846], ["O", 0.1144, 0.9032, 0.779], ["N", 0.6132, 0.197, 0.4221], ["O", 0.9738, 0.6332, 0.2696], ["O", 0.143, 0.4425, 0.3319], ["Nd", 0.4501, 0.2662, 0.074], ["Nd", 0.168, 0.6441, 0.3], ["O", 0.4008, 0.7734, 0.6817], ["N", 0.2692, 0.3455, 0.1219], ["O", 0.3062, 0.147, 0.6798], ["N", 0.9105, 0.5685, 0.5132], ["Nd", 0.4243, 0.6935, 0.1126], ["O", 0.9394, 0.4948, 0.7353], ["Nd", 0.1338, 0.0719, 0.6387], ["Nd", 0.2952, 0.483, 0.9668], ["Nd", 0.9879, 0.0239, 0.9151], ["Hf", 0.3007, 0.4071, 0.269], ["N", 0.344, 0.5723, 0.2584], ["O", 0.8098, 0.7961, 0.5605], ["O", 0.9676, 0.3294, 0.928], ["O", 0.793, 0.2595, 0.5954], ["Hf", 0.6237, 0.3001, 0.2735], ["O", 0.9559, 0.3064, 0.3932], ["O", 0.5561, 0.7844, 0.9896], ["Nd", 0.1802, 0.9179, 0.1268], ["Nd", 0.5169, 0.5561, 0.3651], ["O", 0.9534, 0.8943, 0.0562]]}, "structure_after_r2scan": {"lattice_angstrom": [[11.527, -0.181, -0.088], [-0.181, 12.344, 0.254], [-0.088, 0.254, 12.029]], "sites_fractional": [["O", 0.4835, 0.5383, 0.0021], ["O", 0.4358, 0.3167, 0.2726], ["O", 0.1179, 0.7421, 0.1047], ["N", 0.6715, 0.4276, 0.3479], ["Hf", 0.0765, 0.9982, 0.3931], ["Nd", 0.8062, 0.283, 0.0524], ["O", 0.7376, 0.2611, 0.8566], ["Hf", 0.0984, 0.3206, 0.4516], ["Nd", 0.6676, 0.3443, 0.5449], ["O", 0.0373, 0.1705, 0.8003], ["O", 0.1032, 0.6969, 0.7034], ["Nd", 0.483, 0.6675, 0.8274], ["O", 0.1817, 0.0709, 0.2706], ["O", 0.1197, 0.5563, 0.9361], ["O", 0.0977, 0.8558, 0.3093], ["Hf", 0.0604, 0.5509, 0.6059], ["Nd", 0.2337, 0.7873, 0.5919], ["O", 0.8511, 0.4507, 0.1273], ["Nd", 0.831, 0.1594, 0.432], ["Nd", 0.3125, 0.3418, 0.6985], ["N", 0.295, 0.2767, 0.8839], ["O", 0.8307, 0.6804, 0.0631], ["Nd", 0.9468, 0.8459, 0.6991], ["N", 0.1188, 0.3864, 0.6024], ["Nd", 0.4744, 0.1203, 0.584], ["Nd", 0.3139, 0.0937, 0.8629], ["Nd", 0.9212, 0.3156, 0.7503], ["O", 0.9149, 0.0168, 0.352], ["Hf", 0.9483, 0.7537, 0.1548], ["O", 0.8357, 0.9591, 0.7995], ["O", 0.4062, 0.4865, 0.7839], ["Nd", 0.9585, 0.7503, 0.4382], ["Nd", 0.7513, 0.8046, 0.9258], ["Hf", 0.3283, 0.1515, 0.3111], ["Nd", 0.5935, 0.3986, 0.8323], ["Nd", 0.1389, 0.7333, 0.8969], ["Nd", 0.5255, 0.9654, 0.0715], ["N", 0.1548, 0.6552, 0.4885], ["Nd", 0.792, 0.6104, 0.6799], ["N", 0.4571, 0.1114, 0.2002], ["O", 0.0652, 0.1501, 0.478], ["Nd", 0.9244, 0.5354, 0.9457], ["Nd", 0.6704, 0.7979, 0.3403], ["Nd", 0.8298, 0.0125, 0.1731], ["Nd", 0.8821, 0.4757, 0.3234], ["O", 0.3621, 0.8648, 0.1276], ["O", 0.7189, 0.5228, 0.9031], ["O", 0.8495, 0.82, 0.2695], ["O", 0.6655, 0.738, 0.7663], ["O", 0.4964, 0.105, 0.9373], ["O", 0.9391, 0.1407, 0.0604], ["N", 0.6139, 0.3384, 0.0965], ["N", 0.3943, 0.0486, 0.4218], ["O", 0.5044, 0.2931, 0.6519], ["O", 0.6253, 0.9393, 0.4523], ["Nd", 0.6793, 0.0829, 0.8313], ["Hf", 0.5542, 0.0476, 0.344], ["O", 0.3212, 0.6861, 0.9322], ["O", 0.6374, 0.9513, 0.2285], ["Nd", 0.5944, 0.8353, 0.6134], ["O", 0.7578, 0.1883, 0.2365], ["N", 0.0779, 0.9163, 0.5456], ["O", 0.1789, 0.064, 0.9997], ["O", 0.5715, 0.6951, 0.4734], ["Nd", 0.6648, 0.532, 0.0931], ["Nd", 0.1153, 0.2488, 0.0034], ["O", 0.588, 0.6596, 0.2273], ["O", 0.7193, 0.9864, 0.9984], ["O", 0.666, 0.4722, 0.673], ["O", 0.5665, 0.0051, 0.6999], ["O", 0.9167, 0.7209, 0.8456], ["O", 0.2558, 0.2794, 0.3934], ["O", 0.1105, 0.934, 0.7992], ["N", 0.6138, 0.186, 0.422], ["O", 0.9749, 0.639, 0.2766], ["O", 0.1225, 0.4446, 0.3284], ["Nd", 0.4355, 0.2551, 0.0654], ["Nd", 0.1736, 0.6408, 0.3019], ["O", 0.4146, 0.7739, 0.68], ["N", 0.2519, 0.3493, 0.109], ["O", 0.2971, 0.1414, 0.6745], ["N", 0.9141, 0.5704, 0.5156], ["Nd", 0.4202, 0.6916, 0.1048], ["O", 0.9449, 0.5044, 0.7436], ["Nd", 0.1129, 0.0817, 0.6535], ["Nd", 0.2941, 0.4798, 0.9529], ["Nd", 0.9835, 0.0228, 0.9198], ["Hf", 0.2829, 0.4016, 0.2603], ["N", 0.3462, 0.5577, 0.255], ["O", 0.8121, 0.7861, 0.5655], ["O", 0.9617, 0.3502, 0.9375], ["O", 0.8048, 0.2309, 0.6107], ["Hf", 0.6154, 0.2928, 0.2689], ["O", 0.9302, 0.3167, 0.4034], ["O", 0.5603, 0.7809, 0.9869], ["Nd", 0.1845, 0.9286, 0.1439], ["Nd", 0.5179, 0.555, 0.3695], ["O", 0.9633, 0.9041, 0.075]]}, "run_times": ["r²SCAN and HSE06 on the channel's crystal in our DFT code (8 atoms): 44 s on 16 vCPUs (Intel Xeon).", "melt, quench and vibrations of the glass with PET-MAD, 6 runs (98 atoms): 1,474 to 2,121 s each on 4 vCPUs (AMD EPYC).", "r²SCAN relaxation of the glass in our DFT code, 6 runs (98 atoms): 288 to 1,120 s each on 16 vCPUs (AMD EPYC, Intel Xeon).", "levels of the glass in our DFT code, once with HSE06 and twice with dielectric-dependent PBE0, 6 runs (98 atoms): 275 to 828 s each on 16 vCPUs (AMD EPYC, Intel Xeon).", "melt and quench of the insulator on the channel with PET-MAD, 10 runs (223 atoms): 652 to 1,247 s each on 16 vCPUs (AMD EPYC, Intel Xeon).", "r²SCAN relaxation of the stack in our DFT code, 10 runs (223 atoms): 467 to 997 s each on 16 vCPUs (AMD EPYC, Intel Xeon)."]}